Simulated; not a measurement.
{"formula": "CaMgSe2", "space_group": "R-3m", "property": "large polarons", "method": {"name": "r²SCAN, by Fröhlich's model and Feynman's solution of it, from the band masses, the Born charges and the vibrations at Γ", "program": "dft", "known_error": "In our tests on six simple semiconductors and halides, the electrons' coupling lay within 20% of the value that follows from measurements in five (listed by Devreese, arXiv:cond-mat/0004497) and was half of it in CuCl (whose measured phonon we took from memory), and holes, edges of d or f bands and compounds of Pb, Bi or Po weren't tested."}, "notes": ["Spin–orbit coupling is left out. Where an edge is made of the levels of Se, other than s levels, it can change that carrier's mass severalfold, and the other values change with the mass.", "Masses are in electron masses, at the polar phonons' energy from each band edge, and α is the Fröhlich coupling. The model leaves out short-range forces, which can trap a carrier whatever its α.", "Here k is in the reciprocal vectors of the cell that is given.", "The remaining notes are on the crystal's structure and ground state.", "The gap in r²SCAN is typically 20 to 30% too narrow, by our tests."], "structure": {"cell": {"a": 4.034, "c": 19.771}, "sites": [["Ca", "3a", 0, 0, 0], ["Mg", "3b", 0, 0, 0.5], ["Se", "6c", 0, 0, 0.2433]], "relaxed_in": "r²SCAN", "starting_structure": "a calculated one from the Alexandria database"}, "values": {"electron_frohlich_coupling": 1.49, "electron_polaron_binding_meV": 55, "electron_polaron_mass_m_e": 0.59, "hole_frohlich_coupling": 1.68, "hole_polaron_binding_meV": 62, "hole_polaron_mass_m_e": 0.78, "mean_longitudinal_polar_phonon_meV": 36}, "ground_state": {"method": "r²SCAN", "program": "dft", "energy_above_hull_meV_per_atom": 27, "magnetic_order": "none"}, "notes_on_the_results": {"notes": ["ε∞ is 5.45 and ε₀ is 13.7, and 1/ε∞ − 1/ε₀, as a mean over directions, is 0.111. The longitudinal polar modes that screen most lie at about 36 meV.", "Electrons, at the zone-boundary point k = (0, 0.5, 1): the conductivity mass is 0.43, and α uses ⟨√m⟩² = 0.48. Summed over the polar modes, α is 1.49, and with a mean phonon of 36 meV the length √(ħ/2mω) is 14.9 Å. The polaron is bound by 54.6 meV, and its mass is 0.59. With the band's anisotropy, the coupling is taken to add to the polaron's mass as α = 1.68 would in a round band. By direction and band, the masses run from about 0.31 to 1.4 or more, so one mass stands for them only roughly.", "Holes, at Γ: the conductivity mass is 0.50, and α uses ⟨√m⟩² = 0.61. Summed over the polar modes, α is 1.68, and with a mean phonon of 36 meV the length √(ħ/2mω) is 13.2 Å. The polaron is bound by 61.7 meV, and its mass is 0.78. With the band's anisotropy, the coupling is taken to add to the polaron's mass as α = 2.26 would in a round band. By direction and band, the masses run from about 0.19 to 1.1 or more, so one mass stands for them only roughly."]}, "run_times": {"this_property": ["r²SCAN DFPT Γ-point phonons, permittivity and Born charges with their ground state (4 atoms, 108 k-points, further k-points of its own for the field's response): 26 s on 4 vCPUs (AMD EPYC).", "r²SCAN single point with band energies, 2 runs (4 atoms, 108 k-points): 6 s (bands at 98 k-points) and 6 s (bands at 56 k-points) on 4 vCPUs (AMD EPYC).", "Together these used 2.5 vCPU-minutes."]}}